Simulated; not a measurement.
{"formula": "BiInS", "space_group": "C2/m", "property": "large polarons", "method": {"name": "r²SCAN+rVV10, by Fröhlich's model and Feynman's solution of it, from the band masses, the Born charges and the vibrations at Γ, with the response to a field in r²SCAN", "program": "dft", "known_error": "In our tests on six simple semiconductors and halides, the electrons' coupling lay within 20% of the value that follows from measurements in five (listed by Devreese, arXiv:cond-mat/0004497) and was half of it in CuCl (whose measured phonon we took from memory), and holes, edges of d or f bands and compounds of Pb, Bi or Po weren't tested."}, "notes": ["Spin–orbit coupling is left out. Where an edge is made of the levels of Bi or In, other than s levels, it can change that carrier's mass severalfold, and the other values change with the mass.", "Masses are in electron masses, at the polar phonons' energy from each band edge, and α is the Fröhlich coupling. The model leaves out short-range forces, which can trap a carrier whatever its α.", "Here k is in the reciprocal vectors of the cell that is given.", "The remaining notes are on the crystal's structure and ground state.", "The ground state's two gaps alone don't show whether spin–orbit coupling has inverted the bands.", "Without spin–orbit coupling, the gap in r²SCAN+rVV10 of a compound of Pb, Bi or Po can be far wider than the real one, as it is in PbTe and Bi₂Te₃.", "With spin–orbit coupling a gap in r²SCAN+rVV10 is usually too narrow, unless the bands are inverted, so it needn't be nearer the real one than the gap without."], "caution": "Some of these results are doubtful; see the notes after them.", "structure": {"cell": {"a": 12.484, "b": 4.084, "c": 7.803, "beta": 115.59}, "sites": [["Bi", "4i", 0.1512, 0, 0.4435], ["In", "4i", 0.1706, 0, 0.0924], ["S", "4i", 0.3873, 0, 0.1292]], "relaxed_in": "r²SCAN+rVV10", "starting_structure": "a calculated one from the Alexandria database"}, "values": {"electron_frohlich_coupling": 0.226, "electron_polaron_binding_meV": 6.8, "electron_polaron_mass_m_e": 0.15, "hole_frohlich_coupling": 0.468, "hole_polaron_binding_meV": 14, "hole_polaron_mass_m_e": 0.32, "mean_longitudinal_polar_phonon_meV": 30}, "ground_state": {"method": "r²SCAN+rVV10", "program": "dft", "energy_above_hull_meV_per_atom": 50, "magnetic_order": "none"}, "notes_on_the_results": {"notes": ["ε∞ is 10.07 and ε₀ is 13.8, and 1/ε∞ − 1/ε₀, as a mean over directions, is 0.0270. The longitudinal polar modes that screen most lie at about 31 meV.", "Electrons, at a point near k = (0.59, 0, 0.11): the conductivity mass is 0.15, and α uses ⟨√m⟩² = 0.15. Summed over the polar modes, α is 0.23, and with a mean phonon of 30 meV the length √(ħ/2mω) is 29.6 Å. The polaron is bound by 6.8 meV, and its mass is 0.15.", "Holes, at a point near k = (0.69, 0, 0.08): the conductivity mass is 0.28, and α uses ⟨√m⟩² = 0.59. Summed over the polar modes, α is 0.47, and with a mean phonon of 29 meV the length √(ħ/2mω) is 14.9 Å. The polaron is bound by 13.8 meV, and its mass is 0.32. With the band's anisotropy, the coupling adds to the polaron's mass, to first order, as α = 0.85 would in a round band. By direction and band, the masses run from about 0.086 to 13 or more, so one mass stands for them only roughly.", "Each band within 0.12 eV of an edge is calculated out to 0.4 Å⁻¹ from it, and interpolated smoothly between the calculated directions. The conductivity mass is from the carriers' mean squared speed in those bands, by Boltzmann's weights. Their kT is set to two fifths of the phonons' energy, so that a parabolic band's current would be carried at that energy.", "For the coupling and the range of masses, a band is taken as a parabola in each direction, which understates α and the polaron's mass where it flattens further out. Where it doesn't reach the phonons' energy, the parabola is fitted where it comes nearest to that, and is rough. In the coupling, a split-off band counts by its Boltzmann factor at 300 K, or is left out if it's over 0.04 eV away and flat in some direction. A polaron's mass is the conductivity mass times the factor that Feynman's whole solution gives for the ellipsoid that best fits its band.", "With so narrow a calculated gap, ε∞ and a light band's mass can be far off, and the polarons' values with them.", "Spin–orbit coupling more than halves the gap in r²SCAN+rVV10, so these values, which leave it out, may be far off.", "The remaining notes are on the crystal's structure and ground state.", "The crystal lies 50 meV per atom above another structure of this formula, one built by analogy with a form of BiInTe, in space group Pnma."]}, "run_times": {"this_property": ["r²SCAN+rVV10 finite-difference Γ-point phonons with their ground state (6 atoms, 240 k-points): 4.6 min on 16 vCPUs (Intel Xeon).", "r²SCAN DFPT permittivity and Born charges with their ground state (6 atoms, 240 k-points, 2,000-point k-mesh for the field's response in a reduced basis): 12 min on 16 vCPUs (Intel Xeon).", "r²SCAN+rVV10 single point with band energies, 2 runs (6 atoms, 120 k-points, bands at 197 k-points): 7 to 10 s each on 16 vCPUs (AMD EPYC).", "r²SCAN+rVV10 single point with band energies, 3 runs (6 atoms, 120 k-points): from 8 s (bands at 1 k-point) to 26 s (bands at 197 k-points) on 4 vCPUs, summing to 42 s.", "Together these used 4.5 vCPU-hours."]}}